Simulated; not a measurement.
{"material": "amorphous B₇₄Si₁₇O₉ at 2.063 g/cm³", "nominal_atomic_percent": {"B": 74.0, "O": 9.0, "Si": 17.0}, "how_its_cells_were_made": "Learned potentials (NEPs) cooled 6 melts of about 100 atoms (starting temperature 2200 to 2700 K) at 21 to 340 K/ps, at the stated density. Of several coolings of each, the amorphous one of lowest energy was annealed by the learned potential PET-MAD. The amorphous ones were 3 from NEP89 and 3 from the NEP fitted to PBEsol. VASP, in r²SCAN+rVV10 without spin, then relaxed each glass's atoms at 0 K. Springs hindered gas molecules from forming while it was hot. The density is an input. So fast a quench leaves far more dangling bonds than a real film has, and the composition may really crystallise or unmix.", "cells": 6, "density": {"method": "It's an input.", "g_per_cm3": 2.06}, "pressure": {"method": "The static pressure at that density, in r²SCAN+rVV10 by our DFT code.", "known_error": "It was within 1.5 GPa of VASP's in 19 films. It depends on the quench, and isn't a prediction of a deposited film's stress.", "gpa": -4.8}, "thermal_conductivity": {"method": "Calculated by the harmonic theory of Allen and Feldman, in r²SCAN+rVV10 without spin, by our plane-wave PAW DFT code. That relaxed each cell's atoms again at its volume, to 0.003 eV/Å, and found its force constants by perturbation theory, at 500 eV and the k-point (¼, ¼, ¼). They were interpolated to 4×4×4 wavevectors, with the long-ranged forces of the Born charges. Those forces are left out in cells 1, 2, 4, 5 and 6, and the levels there are smeared by 0.05 eV. A mode's diffusivity sums its couplings to the others by the heat flux, and we gave that sum's delta function a Gaussian's standard deviation of 1.7 to 1.8 meV, which is four spacings of the lower half of the modes. The modes have Bose–Einstein statistics, and the structure is frozen at every temperature. Anharmonicity, the long free paths of sound waves, any electrons' heat and a film's interfaces are left out.", "known_error": "It failed its check, and can read far too low. For 17 films of silicon nitride, silicon and carbon at room temperature, it gave a median 0.7 of the measured value, and 0.4 to 1.0 for eight in ten. It told them apart no better than one constant does. Hydrogenated silicon came out at a third of the measured value, and a bulk diamond-like carbon at under a tenth. Three carbon films read 0.8 to 1.5 at room temperature, and 0.4 to 0.9 at 100 K.", "numerical_tests": "In tests on ten networks' cells, more k-points moved the value at 300 K by 1% or less, and the Born charges' forces by up to 3%. Twice the atoms raised silicon's by 11%. VASP's force constants, with our own sum, agreed within about 1% in one cell.", "cautions": ["Some of these results are doubtful; see the notes after them."], "at_300_k_w_per_m_k": 0.887, "its_standard_error_over_the_cells": 0.008, "by_cell_at_300_k_w_per_m_k": {"1": 0.878, "2": 0.859, "3": 0.916, "4": 0.884, "5": 0.885, "6": 0.902}, "thermal_diffusivity_at_300_k_mm2_per_s": 0.418, "by_temperature_w_per_m_k": {"100 K": 0.377, "150 K": 0.57, "200 K": 0.713, "250 K": 0.814, "300 K": 0.887, "400 K": 0.98, "500 K": 1.03, "600 K": 1.06}, "notes_on_the_results": {"cautions": ["In every cell, halving or doubling the Gaussian changes the value at 100 K by 12 to 17%.", "Cell 2: Its response to a field was very uneven, or off by over 10% by the program's estimate, so it was run again without the field."]}}, "minimum_thermal_conductivity": {"method": "Cahill and Pohl's formula, for comparison, with the speeds of sound from Voigt's averages of VASP's r²SCAN+rVV10 elastic constants. For those a learned potential proposed how the ions follow a strain.", "known_error": "For 17 films, the value at 300 K was a median 0.75 of the measured one, and 0.55 to 1.5 for eight in ten. It told them apart no better than one constant does.", "longitudinal_and_transverse_speeds_km_per_s": [9.37, 5.69], "at_300_k_w_per_m_k": 1.5, "at_high_temperature_w_per_m_k": 2.3}, "thermodynamics": {"method": "Our harmonic sums over the same r²SCAN+rVV10 modes of our DFT code, at constant volume.", "known_error": "They weren't checked against measurements. They leave out anharmonicity, expansion, the glass transition and the configurational entropy.", "heat_capacity_j_per_g_k": {"100 K": 0.265, "150 K": 0.488, "200 K": 0.698, "250 K": 0.879, "300 K": 1.03, "400 K": 1.25, "500 K": 1.39, "600 K": 1.48}, "vibrational_entropy_at_300_k_j_per_k_and_mole_of_atoms": 11.3, "zero_point_energy_mev_per_atom": 104.0}, "vibrations": {"method": "Our sums over the same harmonic r²SCAN+rVV10 modes and Allen–Feldman diffusivities of our DFT code, with the cells pooled. A participation ratio is 1 where all atoms share a mode's energy equally.", "known_error": "They weren't checked against measurements. In four cells of various glasses, VASP's wavenumbers agreed within about 5 cm⁻¹ (root mean square). So small a cell describes the lowest band poorly, and overstates a localised mode's participation ratio.", "columns": ["per cent of the modes", "their mean diffusivity in mm²/s", "per cent of the conductivity at 300 K", "their mean participation ratio at Γ", "per cent of the infrared intensity at Γ, by the Born charges of cell 3"], "by_wavenumber_per_cm": {"0 to 100": [1.5, 1.798, 10.6, 0.14, 0.5], "100 to 200": [9.1, 0.696, 24.7, 0.28, 3.1], "200 to 300": [11.3, 0.555, 22.8, 0.35, 5.0], "300 to 400": [12.4, 0.42, 16.9, 0.39, 9.1], "400 to 500": [12.9, 0.316, 11.5, 0.42, 7.6], "500 to 600": [12.4, 0.228, 6.7, 0.38, 7.6], "600 to 700": [10.1, 0.185, 3.6, 0.32, 5.9], "700 to 800": [8.3, 0.149, 1.9, 0.28, 5.1], "800 to 900": [7.6, 0.094, 0.9, 0.2, 7.1], "900 to 1000": [5.5, 0.06, 0.3, 0.13, 7.5], "1000 to 1100": [4.2, 0.034, 0.1, 0.08, 4.9], "1100 to 1200": [2.3, 0.02, 0.0, 0.06, 9.6], "1200 to 1300": [1.3, 0.018, 0.0, 0.05, 16.9], "1300 to 1400": [0.8, 0.007, 0.0, 0.03, 10.0], "1400 to 1500": [0.1, 0.0, 0.0, 0.02, 0.0], "1600 to 1700": [0.2, 0.0, 0.0, 0.02, 0.0]}}, "run_times": ["r²SCAN+rVV10 relaxation, perturbation theory and Allen–Feldman sums in our DFT code, 5 runs (100 atoms): 368 to 444 s each on 16 vCPUs (AMD EPYC).", "r²SCAN+rVV10 relaxation, perturbation theory with a field and Allen–Feldman sums in our DFT code, 2 runs (100 atoms): 503 to 570 s each on 16 vCPUs (AMD EPYC)."]}